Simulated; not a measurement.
{"material": "amorphous Ge₀.₉Sm₀.₁O₁.₉₅ on GaN", "family": "amorphous insulators on GaN and silicon carbide", "design": {"channel": "GaN", "host": "Ge", "guest": "Sm", "share": 0.1, "nitrogen": 0}, "what": "one periodic stack of amorphous Ge₀.₉Sm₀.₁O₁.₉₅ and GaN(0001), with two interfaces", "formula": "Ga120Sm4Ge36H18N120O87", "method": "Quenched from the melt with the learned potential PET-MAD, and partly relaxed in r²SCAN (our DFT code) with the channel's inner planes held. The barriers use this stack's line-up, HSE06 edges for the channel, and dielectric-dependent PBE0 edges for the vibrating glass. The channel is two mirrored halves, whose backs are capped with hydrogen and face each other across a gap.", "check_against_measurements": {"summary": "Barriers for holes were compared with 18 photoemission values from three groups, mostly of simple oxides on GaN. A change of insulator within one group's values was 0.63 eV off, against 1.03 eV for predicting no change, but among the metal oxides alone it was hardly better than predicting no change. Barriers for electrons failed the same check (1.6 eV off, no better than no change), and oxynitrides, the interface's own dipole and the other properties are unchecked.", "properties": {"barrier for holes": {"bar": "missed, with an error in a change of 0.63 eV, where 0.5 was allowed and predicting no change gives 1.03", "least_change_taken_as_resolved": "0.65 eV"}}, "failed": {"barrier for electrons": "an error in a change of 1.63 eV, against a bar of 0.50 and 1.60 for predicting no change"}}, "known_limit": "Against 12 measured cases on GaN and SiC, ten of this method's conduction edges were within about 0.8 eV, as often high as low. MgO's was about 3 eV too low, and that of an oxide of Al and Ti 1.5 eV too high. So a change in the barrier for electrons between insulators was no better than predicting none. Where our DFT code holds a lanthanide's 4f shell in the core, it uses pslibrary's PAW files with an added f projector. That projector was set by agreement with VASP, so a repeat in VASP isn't wholly independent.", "caveats": ["The learned potential treated Sm as Y. DFT has Sm with its 4f shell in the core, so the edges leave out any 4f levels.", "By our own rule, a cell is partly crystallised if its cations' strongest Bragg peak is over half a perfect crystal's. Glassy ones have 0.15 to 0.4 of it, and some lie between.", "The hybrid's gaps of these glasses can miss those of real films by about 2 eV either way. Silica's is 9.9 eV against a measured 8.9 (Afanas'ev and Stesmans, 2000), and MgO's barriers on GaN are 2.3 eV for holes and 0.1 for electrons, against a measured 1.2 and 2.8 (Supardan and colleagues, 2019)."], "quench_ps": 13.8, "partly_crystallised": false, "strongest_bragg_peak_of_the_cations": 0.214, "barriers_ev": {"electrons": 0.691, "holes": 2.44}, "r2scan_gap_at_one_k_point_ev": 1.913, "largest_force_left_ev_angstrom": 0.074, "structure_from_learned_potential": {"lattice_angstrom": [[9.567, 5.524, 0.0], [-9.567, 5.524, 0.0], [0.0, 0.0, 50.532]], "sites_fractional": [["Ga", 0.0081, 0.5066, 0.5551], ["Ga", 0.1679, 0.8342, 0.5537], ["Ga", 0.9881, 0.9957, 0.5593], ["Ga", 0.1701, 0.3304, 0.5568], ["Ga", 0.3369, 0.6689, 0.5544], ["Ga", 0.3337, 0.161, 0.553], ["Ga", 0.5012, 0.4961, 0.5574], ["Ga", 0.6646, 0.8318, 0.5542], ["Ga", 0.506, 0.0009, 0.5515], ["Ga", 0.6746, 0.3335, 0.555], ["Ga", 0.8313, 0.664, 0.5547], ["Ga", 0.8337, 0.165, 0.5543], ["N", 0.1698, 0.6689, 0.5415], ["N", 0.3353, 0.9982, 0.541], ["N", 0.1627, 0.1589, 0.5437], ["N", 0.3355, 0.4986, 0.5435], ["N", 0.4999, 0.8325, 0.5409], ["N", 0.5042, 0.3302, 0.5432], ["N", 0.6632, 0.6619, 0.5427], ["N", 0.8324, 0.9988, 0.5417], ["N", 0.6721, 0.1701, 0.5408], ["N", 0.8385, 0.4996, 0.542], ["N", 0.9989, 0.8348, 0.544], ["N", 0.0053, 0.3358, 0.5442], ["Ga", 0.167, 0.6668, 0.5035], ["Ga", 0.3334, 0.9998, 0.5029], ["Ga", 0.1646, 0.1647, 0.5047], ["Ga", 0.3339, 0.4994, 0.5046], ["Ga", 0.5, 0.8327, 0.5031], ["Ga", 0.5013, 0.3337, 0.5042], ["Ga", 0.6655, 0.6654, 0.5043], ["Ga", 0.8337, 0.9997, 0.5039], ["Ga", 0.6682, 0.1681, 0.5031], ["Ga", 0.8341, 0.4999, 0.5038], ["Ga", 0.9994, 0.8345, 0.5047], ["Ga", 0.0012, 0.3341, 0.5046], ["N", 0.0, 0.5, 0.4912], ["N", 0.1667, 0.8333, 0.4912], ["N", 0.0, 0.0, 0.4912], ["N", 0.1667, 0.3333, 0.4912], ["N", 0.3333, 0.6667, 0.4912], ["N", 0.3333, 0.1667, 0.4912], ["N", 0.5, 0.5, 0.4912], ["N", 0.6667, 0.8333, 0.4912], ["N", 0.5, 0.0, 0.4912], ["N", 0.6667, 0.3333, 0.4912], ["N", 0.8333, 0.6667, 0.4912], ["N", 0.8333, 0.1667, 0.4912], ["Ga", 0.0, 0.5, 0.4524], ["Ga", 0.1667, 0.8333, 0.4524], ["Ga", 0.0, 0.0, 0.4524], ["Ga", 0.1667, 0.3333, 0.4524], ["Ga", 0.3333, 0.6667, 0.4524], ["Ga", 0.3333, 0.1667, 0.4524], ["Ga", 0.5, 0.5, 0.4524], ["Ga", 0.6667, 0.8333, 0.4524], ["Ga", 0.5, 0.0, 0.4524], ["Ga", 0.6667, 0.3333, 0.4524], ["Ga", 0.8333, 0.6667, 0.4524], ["Ga", 0.8333, 0.1667, 0.4524], ["N", 0.1667, 0.6667, 0.4398], ["N", 0.3333, 1.0, 0.4398], ["N", 0.1667, 0.1667, 0.4398], ["N", 0.3333, 0.5, 0.4398], ["N", 0.5, 0.8333, 0.4398], ["N", 0.5, 0.3333, 0.4398], ["N", 0.6667, 0.6667, 0.4398], ["N", 0.8333, 1.0, 0.4398], ["N", 0.6667, 0.1667, 0.4398], ["N", 0.8333, 0.5, 0.4398], ["N", 0.0, 0.8333, 0.4398], ["N", 1.0, 0.3333, 0.4398], ["Ga", 0.1667, 0.6667, 0.4011], ["Ga", 0.3333, 1.0, 0.4011], ["Ga", 0.1667, 0.1667, 0.4011], ["Ga", 0.3333, 0.5, 0.4011], ["Ga", 0.5, 0.8333, 0.4011], ["Ga", 0.5, 0.3333, 0.4011], ["Ga", 0.6667, 0.6667, 0.4011], ["Ga", 0.8333, 1.0, 0.4011], ["Ga", 0.6667, 0.1667, 0.4011], ["Ga", 0.8333, 0.5, 0.4011], ["Ga", 0.0, 0.8333, 0.4011], ["Ga", 1.0, 0.3333, 0.4011], ["N", 0.0, 0.5, 0.3884], ["N", 0.1667, 0.8333, 0.3884], ["N", 0.0, 0.0, 0.3884], ["N", 0.1667, 0.3333, 0.3884], ["N", 0.3333, 0.6667, 0.3884], ["N", 0.3333, 0.1667, 0.3884], ["N", 0.5, 0.5, 0.3884], ["N", 0.6667, 0.8333, 0.3884], ["N", 0.5, 0.0, 0.3884], ["N", 0.6667, 0.3333, 0.3884], ["N", 0.8333, 0.6667, 0.3884], ["N", 0.8333, 0.1667, 0.3884], ["Ga", 0.0, 0.5, 0.3497], ["Ga", 0.1667, 0.8333, 0.3497], ["Ga", 0.0, 0.0, 0.3497], ["Ga", 0.1667, 0.3333, 0.3497], ["Ga", 0.3333, 0.6667, 0.3497], ["Ga", 0.3333, 0.1667, 0.3497], ["Ga", 0.5, 0.5, 0.3497], ["Ga", 0.6667, 0.8333, 0.3497], ["Ga", 0.5, 0.0, 0.3497], ["Ga", 0.6667, 0.3333, 0.3497], ["Ga", 0.8333, 0.6667, 0.3497], ["Ga", 0.8333, 0.1667, 0.3497], ["N", 0.1667, 0.6667, 0.337], ["N", 0.3333, 1.0, 0.337], ["N", 0.1667, 0.1667, 0.337], ["N", 0.3333, 0.5, 0.337], ["N", 0.5, 0.8333, 0.337], ["N", 0.5, 0.3333, 0.337], ["N", 0.6667, 0.6667, 0.337], ["N", 0.8333, 1.0, 0.337], ["N", 0.6667, 0.1667, 0.337], ["N", 0.8333, 0.5, 0.337], ["N", 0.0, 0.8333, 0.337], ["N", 1.0, 0.3333, 0.337], ["H", 0.3333, 1.0, 0.3168], ["H", 0.1667, 0.1667, 0.3168], ["H", 0.3333, 0.5, 0.3168], ["H", 0.5, 0.8333, 0.3168], ["H", 0.6667, 0.6667, 0.3168], ["H", 0.6667, 0.1667, 0.3168], ["H", 0.8333, 0.5, 0.3168], ["H", 0.0, 0.8333, 0.3168], ["H", 1.0, 0.3333, 0.3168], ["Ga", 0.0021, 0.4964, 0.9984], ["Ga", 0.1695, 0.8351, 0.9995], ["Ga", 0.998, 0.9999, 0.9996], ["Ga", 0.1669, 0.3333, 0.0033], ["Ga", 0.3326, 0.6666, 0.0], ["Ga", 0.3332, 0.1677, 0.0011], ["Ga", 0.4953, 0.4948, 0.0015], ["Ga", 0.6639, 0.827, 0.9971], ["Ga", 0.5037, 0.0007, 0.9996], ["Ga", 0.6648, 0.3312, 0.9972], ["Ga", 0.833, 0.6646, 0.0055], ["Ga", 0.8379, 0.1694, 0.9973], ["N", 0.1639, 0.6674, 0.0122], ["N", 0.334, 0.9995, 0.0127], ["N", 0.1641, 0.1631, 0.0139], ["N", 0.3344, 0.5033, 0.0141], ["N", 0.5028, 0.8324, 0.0124], ["N", 0.5013, 0.331, 0.0129], ["N", 0.6659, 0.6634, 0.013], ["N", 0.8291, 0.9958, 0.0109], ["N", 0.6699, 0.1684, 0.0113], ["N", 0.833, 0.497, 0.0115], ["N", 0.0013, 0.8315, 0.0126], ["N", 0.9983, 0.3326, 0.014], ["Ga", 0.1661, 0.6664, 0.0508], ["Ga", 0.3339, 0.9998, 0.0512], ["Ga", 0.1663, 0.166, 0.0518], ["Ga", 0.3334, 0.5011, 0.052], ["Ga", 0.5008, 0.8333, 0.0507], ["Ga", 0.5008, 0.3328, 0.0513], ["Ga", 0.6654, 0.6671, 0.0518], ["Ga", 0.8322, 0.9998, 0.05], ["Ga", 0.6678, 0.1671, 0.0502], ["Ga", 0.8333, 0.4974, 0.0511], ["Ga", 0.002, 0.8346, 0.0518], ["Ga", 0.9988, 0.3327, 0.0515], ["N", 0.0, 0.5, 0.0641], ["N", 0.1667, 0.8333, 0.0641], ["N", 0.0, 0.0, 0.0641], ["N", 0.1667, 0.3333, 0.0641], ["N", 0.3333, 0.6667, 0.0641], ["N", 0.3333, 0.1667, 0.0641], ["N", 0.5, 0.5, 0.0641], ["N", 0.6667, 0.8333, 0.0641], ["N", 0.5, 0.0, 0.0641], ["N", 0.6667, 0.3333, 0.0641], ["N", 0.8333, 0.6667, 0.0641], ["N", 0.8333, 0.1667, 0.0641], ["Ga", 0.0, 0.5, 0.1028], ["Ga", 0.1667, 0.8333, 0.1028], ["Ga", 0.0, 0.0, 0.1028], ["Ga", 0.1667, 0.3333, 0.1028], ["Ga", 0.3333, 0.6667, 0.1028], ["Ga", 0.3333, 0.1667, 0.1028], ["Ga", 0.5, 0.5, 0.1028], ["Ga", 0.6667, 0.8333, 0.1028], ["Ga", 0.5, 0.0, 0.1028], ["Ga", 0.6667, 0.3333, 0.1028], ["Ga", 0.8333, 0.6667, 0.1028], ["Ga", 0.8333, 0.1667, 0.1028], ["N", 0.1667, 0.6667, 0.1155], ["N", 0.3333, 1.0, 0.1155], ["N", 0.1667, 0.1667, 0.1155], ["N", 0.3333, 0.5, 0.1155], ["N", 0.5, 0.8333, 0.1155], ["N", 0.5, 0.3333, 0.1155], ["N", 0.6667, 0.6667, 0.1155], ["N", 0.8333, 1.0, 0.1155], ["N", 0.6667, 0.1667, 0.1155], ["N", 0.8333, 0.5, 0.1155], ["N", 0.0, 0.8333, 0.1155], ["N", 1.0, 0.3333, 0.1155], ["Ga", 0.1667, 0.6667, 0.1542], ["Ga", 0.3333, 1.0, 0.1542], ["Ga", 0.1667, 0.1667, 0.1542], ["Ga", 0.3333, 0.5, 0.1542], ["Ga", 0.5, 0.8333, 0.1542], ["Ga", 0.5, 0.3333, 0.1542], ["Ga", 0.6667, 0.6667, 0.1542], ["Ga", 0.8333, 1.0, 0.1542], ["Ga", 0.6667, 0.1667, 0.1542], ["Ga", 0.8333, 0.5, 0.1542], ["Ga", 0.0, 0.8333, 0.1542], ["Ga", 1.0, 0.3333, 0.1542], ["N", 0.0, 0.5, 0.1669], ["N", 0.1667, 0.8333, 0.1669], ["N", 0.0, 0.0, 0.1669], ["N", 0.1667, 0.3333, 0.1669], ["N", 0.3333, 0.6667, 0.1669], ["N", 0.3333, 0.1667, 0.1669], ["N", 0.5, 0.5, 0.1669], ["N", 0.6667, 0.8333, 0.1669], ["N", 0.5, 0.0, 0.1669], ["N", 0.6667, 0.3333, 0.1669], ["N", 0.8333, 0.6667, 0.1669], ["N", 0.8333, 0.1667, 0.1669], ["Ga", 0.0, 0.5, 0.2056], ["Ga", 0.1667, 0.8333, 0.2056], ["Ga", 0.0, 0.0, 0.2056], ["Ga", 0.1667, 0.3333, 0.2056], ["Ga", 0.3333, 0.6667, 0.2056], ["Ga", 0.3333, 0.1667, 0.2056], ["Ga", 0.5, 0.5, 0.2056], ["Ga", 0.6667, 0.8333, 0.2056], ["Ga", 0.5, 0.0, 0.2056], ["Ga", 0.6667, 0.3333, 0.2056], ["Ga", 0.8333, 0.6667, 0.2056], ["Ga", 0.8333, 0.1667, 0.2056], ["N", 0.1667, 0.6667, 0.2183], ["N", 0.3333, 1.0, 0.2183], ["N", 0.1667, 0.1667, 0.2183], ["N", 0.3333, 0.5, 0.2183], ["N", 0.5, 0.8333, 0.2183], ["N", 0.5, 0.3333, 0.2183], ["N", 0.6667, 0.6667, 0.2183], ["N", 0.8333, 1.0, 0.2183], ["N", 0.6667, 0.1667, 0.2183], ["N", 0.8333, 0.5, 0.2183], ["N", 0.0, 0.8333, 0.2183], ["N", 1.0, 0.3333, 0.2183], ["H", 0.3333, 1.0, 0.2384], ["H", 0.1667, 0.1667, 0.2384], ["H", 0.3333, 0.5, 0.2384], ["H", 0.5, 0.8333, 0.2384], ["H", 0.6667, 0.6667, 0.2384], ["H", 0.6667, 0.1667, 0.2384], ["H", 0.8333, 0.5, 0.2384], ["H", 0.0, 0.8333, 0.2384], ["H", 1.0, 0.3333, 0.2384], ["O", 0.6359, 0.8272, 0.5892], ["O", 0.8354, 0.3027, 0.6346], ["O", 0.1156, 0.4036, 0.7278], ["O", 0.8696, 0.5706, 0.6371], ["O", 0.8483, 0.6179, 0.8723], ["Ge", 0.3398, 0.6301, 0.6536], ["O", 0.6314, 0.5089, 0.7766], ["O", 0.1256, 0.6673, 0.7266], ["O", 0.4783, 0.4836, 0.9658], ["O", 0.0095, 0.9672, 0.9645], ["O", 0.3418, 0.8951, 0.6296], ["Ge", 0.3081, 0.8707, 0.8899], ["O", 0.209, 0.8593, 0.5899], ["O", 0.3712, 0.8241, 0.9168], ["Ge", 0.7264, 0.4863, 0.7509], ["O", 0.5944, 0.9322, 0.7188], ["Ge", 0.7057, 0.1729, 0.612], ["Ge", 0.1584, 0.394, 0.6966], ["Ge", 0.1714, 0.0237, 0.9511], ["O", 0.1293, 0.7932, 0.8966], ["Ge", 0.7725, 0.9355, 0.6098], ["O", 0.8804, 0.1338, 0.7315], ["O", 0.4666, 0.9828, 0.821], ["O", 0.2015, 0.8738, 0.9596], ["O", 0.3292, 0.6799, 0.5902], ["O", 0.8529, 0.3824, 0.8502], ["O", 0.2006, 0.6263, 0.6368], ["O", 0.3875, 0.518, 0.7792], ["Ge", 0.6242, 0.0745, 0.8041], ["Sm", 0.5151, 0.9944, 0.6616], ["O", 0.0321, 0.2929, 0.6725], ["O", 0.3149, 0.2416, 0.6377], ["Sm", 0.0173, 0.226, 0.8344], ["Ge", 0.6925, 0.8549, 0.8299], ["O", 0.7713, 0.3902, 0.9076], ["O", 0.0796, 0.0918, 0.817], ["Ge", 0.9935, 0.9179, 0.8238], ["O", 0.4652, 0.5764, 0.9193], ["O", 0.7334, 0.3421, 0.5921], ["Ge", 0.2112, 0.7311, 0.6968], ["O", 0.1803, 0.3007, 0.5925], ["O", 0.9335, 0.9738, 0.5946], ["O", 0.8014, 0.6223, 0.5896], ["Ge", 0.1119, 0.0971, 0.8884], ["Sm", 0.3043, 0.3697, 0.9334], ["O", 0.1049, 0.3563, 0.9206], ["O", 0.7586, 0.8139, 0.6362], ["O", 0.8454, 0.8821, 0.8437], ["O", 0.1447, 0.5274, 0.7745], ["O", 0.8888, 0.5497, 0.8047], ["Ge", 0.7686, 0.434, 0.8743], ["Ge", 0.672, 0.7961, 0.6654], ["Ge", 0.0234, 0.3421, 0.9503], ["Ge", 0.2271, 0.7279, 0.6078], ["O", 0.4244, 0.0509, 0.8864], ["Ge", 0.2677, 0.5337, 0.7996], ["O", 0.6587, 0.7853, 0.9618], ["O", 0.3751, 0.7812, 0.7506], ["O", 0.6158, 0.029, 0.7705], ["Ge", 0.4472, 0.2201, 0.8855], ["O", 0.7314, 0.1452, 0.6836], ["O", 0.3745, 0.5021, 0.6433], ["Ge", 0.2012, 0.6896, 0.7583], ["O", 0.2856, 0.1927, 0.8739], ["O", 0.196, 0.4205, 0.8248], ["O", 0.9241, 0.8215, 0.7947], ["Ge", 0.8559, 0.5184, 0.6046], ["O", 0.5889, 0.335, 0.8652], ["O", 0.1708, 0.346, 0.9679], ["O", 0.7168, 0.5827, 0.9363], ["O", 0.4881, 0.3089, 0.9168], ["Ge", 0.3809, 0.37, 0.6621], ["Ge", 0.5689, 0.6246, 0.7803], ["Ge", 0.3542, 0.8422, 0.9503], ["O", 0.5283, 0.0486, 0.5869], ["O", 0.7914, 0.9348, 0.6852], ["Ge", 0.412, 0.8198, 0.8358], ["O", 0.5446, 0.3943, 0.6707], ["Sm", 0.9432, 0.318, 0.7558], ["O", 0.6138, 0.4599, 0.7241], ["O", 0.1817, 0.1144, 0.9213], ["O", 0.0707, 0.8397, 0.8426], ["Ge", 0.6422, 0.5323, 0.6931], ["O", 0.6601, 0.2465, 0.8076], ["O", 0.8129, 0.1407, 0.59], ["O", 0.5436, 0.154, 0.6301], ["O", 0.3327, 0.1455, 0.5917], ["O", 0.4786, 0.4421, 0.5927], ["O", 0.8966, 0.4372, 0.6846], ["O", 0.6223, 0.703, 0.8111], ["O", 0.5806, 0.6478, 0.6858], ["Ge", 0.9217, 0.5907, 0.6695], ["O", 0.5023, 0.7869, 0.6569], ["Ge", 0.765, 0.0404, 0.7076], ["O", 0.0032, 0.4804, 0.9628], ["Ge", 0.8324, 0.3792, 0.815], ["O", 0.6937, 0.0201, 0.6309], ["O", 0.7799, 0.3652, 0.7526], ["Ge", 0.9563, 0.6939, 0.783], ["O", 0.8179, 0.6414, 0.6865], ["O", 0.3202, 0.6865, 0.9645], ["O", 0.556, 0.8225, 0.8511], ["O", 0.3563, 0.8862, 0.6907], ["O", 0.4934, 0.9898, 0.9636], ["Ge", 0.8734, 0.2902, 0.6672], ["Ge", 0.662, 0.4036, 0.9321], ["O", 0.6234, 0.7652, 0.7576], ["Ge", 0.0003, 0.7813, 0.8747], ["O", 0.9249, 0.3045, 0.801], ["Ge", 0.3959, 0.0391, 0.6076], ["O", 0.09, 0.7264, 0.6742], ["O", 0.1381, 0.7742, 0.7782], ["O", 0.252, 0.5867, 0.6858], ["O", 0.882, 0.6499, 0.7514], ["O", 0.3135, 0.1704, 0.965], ["O", 0.034, 0.1799, 0.8745], ["O", 0.747, 0.0276, 0.817], ["O", 0.2877, 0.3485, 0.6913], ["O", 0.2934, 0.7791, 0.8608], ["Ge", 0.555, 0.8758, 0.7517], ["O", 0.6627, 0.3253, 0.9613], ["Ge", 0.5858, 0.6291, 0.9442], ["Ge", 0.3265, 0.303, 0.6049], ["O", 0.027, 0.5636, 0.5922], ["O", 0.3472, 0.7116, 0.8082], ["O", 0.9847, 0.9181, 0.8883], ["O", 0.8783, 0.1876, 0.9622]]}, "structure_after_r2scan": {"lattice_angstrom": [[9.567, 5.524, 0.0], [-9.567, 5.524, 0.0], [0.0, 0.0, 50.532]], "sites_fractional": [["Ga", 0.0062, 0.5078, 0.5549], ["Ga", 0.1666, 0.8356, 0.5531], ["Ga", 0.9871, 0.9973, 0.5594], ["Ga", 0.1683, 0.3314, 0.5568], ["Ga", 0.3353, 0.6695, 0.5549], ["Ga", 0.332, 0.1622, 0.5528], ["Ga", 0.4993, 0.4964, 0.5576], ["Ga", 0.6631, 0.8327, 0.5543], ["Ga", 0.5044, 0.0016, 0.5514], ["Ga", 0.6728, 0.3345, 0.5547], ["Ga", 0.8293, 0.665, 0.5548], ["Ga", 0.8322, 0.1657, 0.5544], ["N", 0.1687, 0.6698, 0.5416], ["N", 0.3343, 0.9998, 0.5409], ["N", 0.1613, 0.1603, 0.5436], ["N", 0.3342, 0.4996, 0.5436], ["N", 0.4981, 0.8329, 0.541], ["N", 0.5027, 0.3312, 0.5431], ["N", 0.6615, 0.6628, 0.5429], ["N", 0.8312, 0.9999, 0.5418], ["N", 0.6707, 0.1709, 0.5409], ["N", 0.837, 0.5009, 0.542], ["N", 0.9972, 0.8357, 0.544], ["N", 0.0034, 0.3368, 0.5443], ["Ga", 0.1671, 0.6668, 0.5034], ["Ga", 0.3334, 0.0001, 0.5028], ["Ga", 0.1643, 0.165, 0.5046], ["Ga", 0.3338, 0.4998, 0.5047], ["Ga", 0.4997, 0.8326, 0.5031], ["Ga", 0.5011, 0.334, 0.5041], ["Ga", 0.6652, 0.6656, 0.5043], ["Ga", 0.8336, 0.9998, 0.5039], ["Ga", 0.668, 0.1681, 0.503], ["Ga", 0.8341, 0.5002, 0.5037], ["Ga", 0.9989, 0.8346, 0.5046], ["Ga", 0.0009, 0.3341, 0.5046], ["N", 0.0, 0.5, 0.4912], ["N", 0.1667, 0.8333, 0.4912], ["N", 0.0, 0.0, 0.4912], ["N", 0.1667, 0.3333, 0.4912], ["N", 0.3333, 0.6667, 0.4912], ["N", 0.3333, 0.1667, 0.4912], ["N", 0.5, 0.5, 0.4912], ["N", 0.6667, 0.8333, 0.4912], ["N", 0.5, 0.0, 0.4912], ["N", 0.6667, 0.3333, 0.4912], ["N", 0.8333, 0.6667, 0.4912], ["N", 0.8333, 0.1667, 0.4912], ["Ga", 0.0, 0.5, 0.4524], ["Ga", 0.1667, 0.8333, 0.4524], ["Ga", 0.0, 0.0, 0.4524], ["Ga", 0.1667, 0.3333, 0.4524], ["Ga", 0.3333, 0.6667, 0.4524], ["Ga", 0.3333, 0.1667, 0.4524], ["Ga", 0.5, 0.5, 0.4524], ["Ga", 0.6667, 0.8333, 0.4524], ["Ga", 0.5, 0.0, 0.4524], ["Ga", 0.6667, 0.3333, 0.4524], ["Ga", 0.8333, 0.6667, 0.4524], ["Ga", 0.8333, 0.1667, 0.4524], ["N", 0.1667, 0.6667, 0.4398], ["N", 0.3333, 1.0, 0.4398], ["N", 0.1667, 0.1667, 0.4398], ["N", 0.3333, 0.5, 0.4398], ["N", 0.5, 0.8333, 0.4398], ["N", 0.5, 0.3333, 0.4398], ["N", 0.6667, 0.6667, 0.4398], ["N", 0.8333, 1.0, 0.4398], ["N", 0.6667, 0.1667, 0.4398], ["N", 0.8333, 0.5, 0.4398], ["N", 0.0, 0.8333, 0.4398], ["N", 1.0, 0.3333, 0.4398], ["Ga", 0.1667, 0.6667, 0.4011], ["Ga", 0.3333, 1.0, 0.4011], ["Ga", 0.1667, 0.1667, 0.4011], ["Ga", 0.3333, 0.5, 0.4011], ["Ga", 0.5, 0.8333, 0.4011], ["Ga", 0.5, 0.3333, 0.4011], ["Ga", 0.6667, 0.6667, 0.4011], ["Ga", 0.8333, 1.0, 0.4011], ["Ga", 0.6667, 0.1667, 0.4011], ["Ga", 0.8333, 0.5, 0.4011], ["Ga", 0.0, 0.8333, 0.4011], ["Ga", 1.0, 0.3333, 0.4011], ["N", 0.0, 0.5, 0.3884], ["N", 0.1667, 0.8333, 0.3884], ["N", 0.0, 0.0, 0.3884], ["N", 0.1667, 0.3333, 0.3884], ["N", 0.3333, 0.6667, 0.3884], ["N", 0.3333, 0.1667, 0.3884], ["N", 0.5, 0.5, 0.3884], ["N", 0.6667, 0.8333, 0.3884], ["N", 0.5, 0.0, 0.3884], ["N", 0.6667, 0.3333, 0.3884], ["N", 0.8333, 0.6667, 0.3884], ["N", 0.8333, 0.1667, 0.3884], ["Ga", 0.0, 0.5, 0.3497], ["Ga", 0.1667, 0.8333, 0.3497], ["Ga", 0.0, 0.0, 0.3497], ["Ga", 0.1667, 0.3333, 0.3497], ["Ga", 0.3333, 0.6667, 0.3497], ["Ga", 0.3333, 0.1667, 0.3497], ["Ga", 0.5, 0.5, 0.3497], ["Ga", 0.6667, 0.8333, 0.3497], ["Ga", 0.5, 0.0, 0.3497], ["Ga", 0.6667, 0.3333, 0.3497], ["Ga", 0.8333, 0.6667, 0.3497], ["Ga", 0.8333, 0.1667, 0.3497], ["N", 0.1667, 0.6667, 0.337], ["N", 0.3333, 1.0, 0.337], ["N", 0.1667, 0.1667, 0.337], ["N", 0.3333, 0.5, 0.337], ["N", 0.5, 0.8333, 0.337], ["N", 0.5, 0.3333, 0.337], ["N", 0.6667, 0.6667, 0.337], ["N", 0.8333, 1.0, 0.337], ["N", 0.6667, 0.1667, 0.337], ["N", 0.8333, 0.5, 0.337], ["N", 0.0, 0.8333, 0.337], ["N", 1.0, 0.3333, 0.337], ["H", 0.3333, 1.0, 0.3168], ["H", 0.1667, 0.1667, 0.3168], ["H", 0.3333, 0.5, 0.3168], ["H", 0.5, 0.8333, 0.3168], ["H", 0.6667, 0.6667, 0.3168], ["H", 0.6667, 0.1667, 0.3168], ["H", 0.8333, 0.5, 0.3168], ["H", 0.0, 0.8333, 0.3168], ["H", 1.0, 0.3333, 0.3168], ["Ga", 0.0012, 0.4993, 0.9996], ["Ga", 0.1698, 0.8362, 0.9999], ["Ga", 0.9993, 0.0014, 0.9995], ["Ga", 0.1662, 0.3343, 0.0028], ["Ga", 0.3328, 0.6672, 0.0004], ["Ga", 0.3342, 0.1691, 0.0012], ["Ga", 0.4953, 0.4968, 0.0013], ["Ga", 0.6651, 0.8295, 0.9976], ["Ga", 0.5041, 0.0021, 0.0001], ["Ga", 0.6653, 0.3325, 0.9982], ["Ga", 0.8328, 0.666, 0.0053], ["Ga", 0.838, 0.1714, 0.9975], ["N", 0.1652, 0.6695, 0.0126], ["N", 0.3346, 0.0009, 0.0129], ["N", 0.1648, 0.1651, 0.0137], ["N", 0.3336, 0.5034, 0.014], ["N", 0.5031, 0.8334, 0.0125], ["N", 0.5014, 0.3333, 0.013], ["N", 0.6658, 0.6648, 0.013], ["N", 0.831, 0.9984, 0.0109], ["N", 0.6701, 0.1692, 0.0117], ["N", 0.8323, 0.4987, 0.0122], ["N", 0.0016, 0.8329, 0.0125], ["N", 0.9987, 0.3342, 0.0141], ["Ga", 0.1664, 0.6669, 0.0511], ["Ga", 0.334, 0.0002, 0.0513], ["Ga", 0.1663, 0.1664, 0.0517], ["Ga", 0.3332, 0.5009, 0.0519], ["Ga", 0.5008, 0.8334, 0.0509], ["Ga", 0.5006, 0.3331, 0.0513], ["Ga", 0.6653, 0.667, 0.0518], ["Ga", 0.8325, 0.0003, 0.0501], ["Ga", 0.6678, 0.1671, 0.0504], ["Ga", 0.8331, 0.498, 0.0514], ["Ga", 0.0019, 0.8347, 0.0518], ["Ga", 0.999, 0.3328, 0.0516], ["N", 0.0, 0.5, 0.0641], ["N", 0.1667, 0.8333, 0.0641], ["N", 0.0, 0.0, 0.0641], ["N", 0.1667, 0.3333, 0.0641], ["N", 0.3333, 0.6667, 0.0641], ["N", 0.3333, 0.1667, 0.0641], ["N", 0.5, 0.5, 0.0641], ["N", 0.6667, 0.8333, 0.0641], ["N", 0.5, 0.0, 0.0641], ["N", 0.6667, 0.3333, 0.0641], ["N", 0.8333, 0.6667, 0.0641], ["N", 0.8333, 0.1667, 0.0641], ["Ga", 0.0, 0.5, 0.1028], ["Ga", 0.1667, 0.8333, 0.1028], ["Ga", 0.0, 0.0, 0.1028], ["Ga", 0.1667, 0.3333, 0.1028], ["Ga", 0.3333, 0.6667, 0.1028], ["Ga", 0.3333, 0.1667, 0.1028], ["Ga", 0.5, 0.5, 0.1028], ["Ga", 0.6667, 0.8333, 0.1028], ["Ga", 0.5, 0.0, 0.1028], ["Ga", 0.6667, 0.3333, 0.1028], ["Ga", 0.8333, 0.6667, 0.1028], ["Ga", 0.8333, 0.1667, 0.1028], ["N", 0.1667, 0.6667, 0.1155], ["N", 0.3333, 1.0, 0.1155], ["N", 0.1667, 0.1667, 0.1155], ["N", 0.3333, 0.5, 0.1155], ["N", 0.5, 0.8333, 0.1155], ["N", 0.5, 0.3333, 0.1155], ["N", 0.6667, 0.6667, 0.1155], ["N", 0.8333, 1.0, 0.1155], ["N", 0.6667, 0.1667, 0.1155], ["N", 0.8333, 0.5, 0.1155], ["N", 0.0, 0.8333, 0.1155], ["N", 1.0, 0.3333, 0.1155], ["Ga", 0.1667, 0.6667, 0.1542], ["Ga", 0.3333, 1.0, 0.1542], ["Ga", 0.1667, 0.1667, 0.1542], ["Ga", 0.3333, 0.5, 0.1542], ["Ga", 0.5, 0.8333, 0.1542], ["Ga", 0.5, 0.3333, 0.1542], ["Ga", 0.6667, 0.6667, 0.1542], ["Ga", 0.8333, 1.0, 0.1542], ["Ga", 0.6667, 0.1667, 0.1542], ["Ga", 0.8333, 0.5, 0.1542], ["Ga", 0.0, 0.8333, 0.1542], ["Ga", 1.0, 0.3333, 0.1542], ["N", 0.0, 0.5, 0.1669], ["N", 0.1667, 0.8333, 0.1669], ["N", 0.0, 0.0, 0.1669], ["N", 0.1667, 0.3333, 0.1669], ["N", 0.3333, 0.6667, 0.1669], ["N", 0.3333, 0.1667, 0.1669], ["N", 0.5, 0.5, 0.1669], ["N", 0.6667, 0.8333, 0.1669], ["N", 0.5, 0.0, 0.1669], ["N", 0.6667, 0.3333, 0.1669], ["N", 0.8333, 0.6667, 0.1669], ["N", 0.8333, 0.1667, 0.1669], ["Ga", 0.0, 0.5, 0.2056], ["Ga", 0.1667, 0.8333, 0.2056], ["Ga", 0.0, 0.0, 0.2056], ["Ga", 0.1667, 0.3333, 0.2056], ["Ga", 0.3333, 0.6667, 0.2056], ["Ga", 0.3333, 0.1667, 0.2056], ["Ga", 0.5, 0.5, 0.2056], ["Ga", 0.6667, 0.8333, 0.2056], ["Ga", 0.5, 0.0, 0.2056], ["Ga", 0.6667, 0.3333, 0.2056], ["Ga", 0.8333, 0.6667, 0.2056], ["Ga", 0.8333, 0.1667, 0.2056], ["N", 0.1667, 0.6667, 0.2183], ["N", 0.3333, 1.0, 0.2183], ["N", 0.1667, 0.1667, 0.2183], ["N", 0.3333, 0.5, 0.2183], ["N", 0.5, 0.8333, 0.2183], ["N", 0.5, 0.3333, 0.2183], ["N", 0.6667, 0.6667, 0.2183], ["N", 0.8333, 1.0, 0.2183], ["N", 0.6667, 0.1667, 0.2183], ["N", 0.8333, 0.5, 0.2183], ["N", 0.0, 0.8333, 0.2183], ["N", 1.0, 0.3333, 0.2183], ["H", 0.3333, 1.0, 0.2384], ["H", 0.1667, 0.1667, 0.2384], ["H", 0.3333, 0.5, 0.2384], ["H", 0.5, 0.8333, 0.2384], ["H", 0.6667, 0.6667, 0.2384], ["H", 0.6667, 0.1667, 0.2384], ["H", 0.8333, 0.5, 0.2384], ["H", 0.0, 0.8333, 0.2384], ["H", 1.0, 0.3333, 0.2384], ["O", 0.6349, 0.832, 0.5893], ["O", 0.8236, 0.308, 0.6345], ["O", 0.099, 0.4052, 0.7272], ["O", 0.8787, 0.5847, 0.6368], ["O", 0.862, 0.626, 0.8795], ["Ge", 0.3261, 0.6289, 0.6532], ["O", 0.6417, 0.5446, 0.7783], ["O", 0.1448, 0.6823, 0.7298], ["O", 0.475, 0.4926, 0.9656], ["O", 0.0141, 0.9717, 0.9643], ["O", 0.3299, 0.8943, 0.6297], ["Ge", 0.3217, 0.8918, 0.8916], ["O", 0.2069, 0.8614, 0.5893], ["O", 0.3734, 0.8267, 0.9174], ["Ge", 0.7171, 0.4964, 0.7521], ["O", 0.5844, 0.9685, 0.7222], ["Ge", 0.6965, 0.1744, 0.6116], ["Ge", 0.1468, 0.3942, 0.6966], ["Ge", 0.1763, 0.0266, 0.9511], ["O", 0.1462, 0.8369, 0.8992], ["Ge", 0.7714, 0.9441, 0.6095], ["O", 0.8786, 0.1334, 0.7306], ["O", 0.4621, 0.9657, 0.8191], ["O", 0.2044, 0.8755, 0.9599], ["O", 0.3229, 0.68, 0.5908], ["O", 0.8632, 0.3963, 0.8525], ["O", 0.1854, 0.6254, 0.6371], ["O", 0.3906, 0.5368, 0.7786], ["Ge", 0.6309, 0.0786, 0.8083], ["Sm", 0.51, 0.0028, 0.6625], ["O", 0.0259, 0.3008, 0.6712], ["O", 0.3096, 0.2433, 0.6379], ["Sm", 0.0046, 0.232, 0.8394], ["Ge", 0.6781, 0.8546, 0.8328], ["O", 0.772, 0.3866, 0.9101], ["O", 0.0414, 0.0697, 0.8249], ["Ge", 0.966, 0.8942, 0.8266], ["O", 0.4789, 0.594, 0.9185], ["O", 0.7298, 0.3445, 0.5919], ["Ge", 0.2059, 0.7313, 0.6981], ["O", 0.1766, 0.3028, 0.5926], ["O", 0.9327, 0.98, 0.5947], ["O", 0.7972, 0.6235, 0.5897], ["Ge", 0.1272, 0.1041, 0.8878], ["Sm", 0.3004, 0.3863, 0.9312], ["O", 0.099, 0.3835, 0.9208], ["O", 0.757, 0.8234, 0.6364], ["O", 0.8017, 0.8177, 0.8436], ["O", 0.1443, 0.5315, 0.7743], ["O", 0.8701, 0.5498, 0.8061], ["Ge", 0.7784, 0.4432, 0.8775], ["Ge", 0.6561, 0.7961, 0.6639], ["Ge", 0.0165, 0.3522, 0.9508], ["Ge", 0.2165, 0.7259, 0.6076], ["O", 0.4522, 0.0681, 0.8889], ["Ge", 0.2583, 0.5239, 0.7994], ["O", 0.665, 0.7925, 0.9623], ["O", 0.3876, 0.8211, 0.7631], ["O", 0.6577, 0.0479, 0.7749], ["Ge", 0.461, 0.2314, 0.8865], ["O", 0.7281, 0.1587, 0.6843], ["O", 0.3604, 0.4998, 0.6434], ["Ge", 0.2104, 0.7042, 0.762], ["O", 0.2987, 0.1889, 0.8729], ["O", 0.1951, 0.3875, 0.8201], ["O", 0.9157, 0.8219, 0.7948], ["Ge", 0.8521, 0.5203, 0.6049], ["O", 0.6018, 0.3525, 0.8667], ["O", 0.1636, 0.3485, 0.9674], ["O", 0.7211, 0.585, 0.9392], ["O", 0.493, 0.3199, 0.9174], ["Ge", 0.3697, 0.3704, 0.6625], ["Ge", 0.569, 0.6523, 0.7775], ["Ge", 0.3549, 0.8426, 0.9511], ["O", 0.5217, 0.0475, 0.5869], ["O", 0.7582, 0.9314, 0.6857], ["Ge", 0.3964, 0.8088, 0.8369], ["O", 0.5315, 0.3929, 0.6726], ["Sm", 0.9222, 0.3157, 0.7566], ["O", 0.6058, 0.4833, 0.7258], ["O", 0.1891, 0.1145, 0.9209], ["O", 0.0529, 0.8161, 0.8421], ["Ge", 0.6302, 0.5379, 0.6935], ["O", 0.6525, 0.2448, 0.8134], ["O", 0.8069, 0.1422, 0.5902], ["O", 0.5335, 0.1563, 0.629], ["O", 0.3257, 0.1451, 0.5915], ["O", 0.4749, 0.4418, 0.5929], ["O", 0.888, 0.4431, 0.6847], ["O", 0.6056, 0.7759, 0.8025], ["O", 0.5651, 0.6472, 0.6842], ["Ge", 0.9149, 0.5977, 0.67], ["O", 0.4884, 0.7861, 0.6551], ["Ge", 0.7521, 0.0476, 0.7082], ["O", 0.9972, 0.489, 0.964], ["Ge", 0.8253, 0.3852, 0.8177], ["O", 0.6905, 0.0259, 0.631], ["O", 0.7478, 0.3597, 0.7543], ["Ge", 0.9502, 0.6941, 0.7841], ["O", 0.8047, 0.6443, 0.6856], ["O", 0.3199, 0.6855, 0.9647], ["O", 0.5324, 0.7982, 0.8529], ["O", 0.3511, 0.8839, 0.6917], ["O", 0.4949, 0.9899, 0.9641], ["Ge", 0.8675, 0.2983, 0.6667], ["Ge", 0.6634, 0.4064, 0.934], ["O", 0.6115, 0.771, 0.7508], ["Ge", 0.0103, 0.79, 0.8762], ["O", 0.9163, 0.3124, 0.8028], ["Ge", 0.3856, 0.0353, 0.6071], ["O", 0.0799, 0.7314, 0.6776], ["O", 0.1317, 0.7752, 0.7813], ["O", 0.2425, 0.5874, 0.6858], ["O", 0.8859, 0.6456, 0.7518], ["O", 0.3166, 0.1722, 0.9652], ["O", 0.0657, 0.2113, 0.8795], ["O", 0.7456, 0.0397, 0.8274], ["O", 0.2749, 0.347, 0.6915], ["O", 0.289, 0.7997, 0.8623], ["Ge", 0.562, 0.8995, 0.7542], ["O", 0.6566, 0.321, 0.9625], ["Ge", 0.5915, 0.637, 0.9446], ["Ge", 0.3218, 0.303, 0.605], ["O", 0.0236, 0.5671, 0.5921], ["O", 0.2933, 0.6792, 0.8149], ["O", 0.9873, 0.9337, 0.8827], ["O", 0.8733, 0.1948, 0.9622]]}, "definitions": "The barrier for holes is the channel's valence edge less the insulator's, and that for electrons is the insulator's conduction edge less the channel's. By our own rule, the glass's valence edge passes over one filled level for every 20 anions, which in oxides usually puts it 0.2 to 0.7 eV under the highest, and with nitrogen can put it further. Its conduction edge passes over up to as many empty levels that are spread over fewer than ten atoms.", "run_times": ["r²SCAN and HSE06 on the channel's crystal in our DFT code (4 atoms): 11 s on 16 vCPUs (Intel Xeon).", "melt, quench and vibrations of the glass with PET-MAD, 6 runs (112 atoms): 1,906 to 2,384 s each on 4 vCPUs (AMD EPYC).", "r²SCAN relaxation of the glass in our DFT code, 6 runs (112 atoms): 360 to 1,316 s each on 16 vCPUs (Intel Xeon).", "levels of the glass in our DFT code, once with HSE06 and twice with dielectric-dependent PBE0, 6 runs (112 atoms): 482 to 1,051 s each on 16 vCPUs (AMD EPYC, Intel Xeon).", "melt and quench of the insulator on the channel with PET-MAD, 10 runs (295 atoms): 1,240 to 2,036 s each on 16 vCPUs (AMD EPYC).", "r²SCAN relaxation of the stack in our DFT code, 10 runs (385 atoms): 496 to 1,455 s each on 16 vCPUs (Intel Xeon)."]}